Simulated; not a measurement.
{"formula": "Y4As2PTe", "space_group": "P2/m", "property": "relaxed structure and formation energy", "method": {"name": "r²SCAN+rVV10", "program": "dft"}, "notes": ["A learned potential took the relaxation's first steps, and DFT finished it. No distortion of lower symmetry was looked for, except any that an order of spins or orbitals brings, so the crystal may be unstable against one.", "The values with spin–orbit coupling rest on a further run, with no atom moved. All the others leave it out.", "The hull is built from a list of measured and predicted phases of these elements, in the same method. Most of those were relaxed by a learned potential and then loosely by DFT, which in a few left the potential's cell as it was.", "In our tests the cohesive energies of 22 transition metals missed by 0.4 eV per atom on average, and a compound carries its elements' errors in proportion.", "The states at the Fermi level are averaged over about 0.1 eV.", "A label such as Y1 counts that element's sites, in the structure's order.", "Our list of phases has no other structure of this formula, so none was compared."], "structure": {"cell": {"a": 7.154, "b": 4.125, "c": 7.194, "beta": 109.23}, "sites": [["Y", "2m", 0.2466, 0, 0.7623], ["Y", "2n", 0.2355, 0.5, 0.2303], ["As", "1a", 0, 0, 0], ["As", "1f", 0, 0.5, 0.5], ["P", "1e", 0.5, 0.5, 0], ["Te", "1g", 0.5, 0, 0.5]], "relaxed_in": "r²SCAN+rVV10", "before_relaxation": {"source": "a calculated one from the Alexandria database", "space_group": "P2/m", "cell": {"a": 7.188, "b": 4.147, "c": 7.228, "beta": 109.25}, "sites": [["Y", "2m", 0.2473, 0, 0.7631], ["Y", "2n", 0.2361, 0.5, 0.23], ["As", "1a", 0, 0, 0], ["As", "1f", 0, 0.5, 0.5], ["P", "1e", 0.5, 0.5, 0], ["Te", "1g", 0.5, 0, 0.5]]}}, "values": {"formation_energy_eV_per_atom": -1.804, "energy_above_hull_meV_per_atom": 39, "cohesive_energy_eV_per_atom": 5.5, "band_gap_eV": 0.0, "states_at_fermi_level_per_eV_per_atom": 0.21, "unenhanced_sommerfeld_coefficient_mJ_per_K2_per_mol_of_atoms": 0.5, "density_g_per_cm3": 5.5, "volume_Å3_per_atom": 25.05, "magnetic_order": "none", "formation_energy_with_spin_orbit_eV_per_atom": -1.802, "band_gap_with_spin_orbit_eV": 0.0, "states_at_fermi_level_with_spin_orbit_per_eV_per_atom": 0.21, "dimensions_of_bonding": 3, "is_polar": false, "nearest_neighbours_Å": {"Y–As": 2.83, "Y–P": 2.9, "Y–Te": 3.02}, "neighbours": {"Y1": "3 As (1 at 2.83 and 2 at 2.96 Å), 2 P at 2.90 Å and 1 Te at 3.02 Å [YAs₃P₂Te octahedron]", "Y2": "3 As (2 at 2.83 and 1 at 2.96 Å), 1 P at 2.90 Å and 2 Te at 3.03 Å [YAs₃PTe₂ octahedron, angles 86 to 94°]", "As1": "6 Y at 2.83 Å", "As2": "6 Y at 2.96 Å", "P": "6 Y at 2.90 Å", "Te": "6 Y (2 at 3.02 and 4 at 3.03 Å)"}, "shortest_distances_of_other_pairs_Å": {"Y–Y": 3.87}, "lowest_mixture_of_other_formulas": [{"formula": "Y4As3Te", "space_group": "P6_3/mmc", "share_of_atoms": 0.5, "formation_energy_eV_per_atom": -1.823, "structure_is_by_analogy": true}, {"formula": "Y3P2Te", "space_group": "P6_3/mmc", "share_of_atoms": 0.375, "formation_energy_eV_per_atom": -1.874, "structure_is_by_analogy": true}, {"formula": "YAs", "space_group": "Fm-3m", "share_of_atoms": 0.125, "formation_energy_eV_per_atom": -1.831, "structure_is_from": "the Materials Project"}], "energy_above_that_mixture_meV_per_atom": 39}, "notes_on_the_results": {"notes": ["Through its 3 As, 2 P and 1 Te, Y1 shares edges with 12 Y, and corners with 6 Y (Y–As/P/Te–Y 180°). Through its 3 As, 1 P and 2 Te, Y2 shares edges with 12 Y, and corners with 6 Y (Y–As/P/Te–Y 180°).", "The formation energy is relative to hcp Y (ferromagnetic in r²SCAN+rVV10, unlike the real metal; the moments lower that metal by about 40 meV per Y atom), grey As, black P (measured enthalpies usually start from red P or else from white P, which lies higher) and trigonal Te.", "No lower state came from starting with parallel spins."], "on_the_method": {"known_error": "On compounds with a large volume per atom in our tests, it missed measured formation enthalpies by 0.06 eV per atom and volumes by 1.7% on average. Its competing phases and elements may have used any of our builds. Put on one zero, their energies agreed within 0.13 meV per atom in nine of ten, but about one magnetic run in fifty ended in another state."}}, "run_times": {"relaxation_and_ground_state": ["The learned potential PET-MAD, first guess at the structure, which DFT may not use (8 atoms): 14 s on 4 vCPUs (AMD EPYC).", "r²SCAN+rVV10 single point, 2 runs (8 atoms): 10 s (144 k-points, light settings) and 16 s (54 k-points, spin-polarised) on 4 vCPUs (AMD EPYC).", "r²SCAN+rVV10 single point, 3 runs (8 atoms): from 7 s (144 k-points, spin-polarised, light settings) to 10 s (420 k-points) on 16 vCPUs (AMD EPYC), summing to 25 s.", "r²SCAN+rVV10 relaxation (8 atoms, 200 k-points, 5 steps): 10 s on 16 vCPUs (AMD EPYC).", "r²SCAN+rVV10 single point with band energies (8 atoms, 240 k-points, bands at 324 k-points): 13 s on 16 vCPUs (AMD EPYC).", "r²SCAN+rVV10 single point with density of states (8 atoms, 96 k-points, 768-point k-mesh for the density of states): 7 s on 16 vCPUs (AMD EPYC).", "r²SCAN+rVV10+SOC single point with density of states (8 atoms, 96 k-points, 768-point k-mesh for the density of states): 27 s on 16 vCPUs (AMD EPYC).", "Together these used 25 vCPU-minutes."]}}